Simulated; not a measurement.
{"formula": "Co4Ni15Ga", "space_group": "P4/mmm", "property": "magnetic moments under pressure", "method": {"name": "r²SCAN, from cells of slightly less and more volume with the shape and atoms relaxed, at 0 K", "program": "dft", "known_error": "In our tests of r²SCAN on three strongly magnetic metals, the net moment's fall with pressure was within 12% of the measured one in two of them, but three times too small in YFe₂, and in 29 crystals whose d ln m/d ln V was 1 or more, another meta-GGA found no magnetic order in half, and typically differed by a factor of two in the rest."}, "notes": ["The remaining notes are on the crystal's structure and ground state.", "r²SCAN puts the magnetic metals Cr, Fe and Co too low in energy beside many of their compounds, so one that has been made can seem unstable, most of all where that element is among its competing phases.", "r²SCAN can give a metal moments that are too large, or that the real one lacks, and can choose the wrong order."], "caution": "Some of these results are doubtful; see the notes after them.", "structure": {"cell": {"a": 3.492, "c": 17.6}, "sites": [["Co", "2g", 0, 0, 0.2014], ["Co", "2g", 0, 0, 0.4013], ["Ni", "1c", 0.5, 0.5, 0], ["Ni", "2e", 0, 0.5, 0.5], ["Ni", "2h", 0.5, 0.5, 0.2016], ["Ni", "2h", 0.5, 0.5, 0.4002], ["Ni", "4i", 0, 0.5, 0.1028], ["Ni", "4i", 0, 0.5, 0.3015], ["Ga", "1a", 0, 0, 0]], "relaxed_in": "r²SCAN", "starting_structure": "a calculated one from the Alexandria database"}, "values": {"log_moment_slope_with_log_volume": 0.7, "hydrostatic_bulk_modulus_GPa": 210}, "ground_state": {"method": "r²SCAN", "program": "dft", "energy_above_hull_meV_per_atom": 22, "magnetic_order": "ferromagnetic"}, "notes_on_the_results": {"notes": ["With 2% less and more volume (steps of 0.02 in ln V), and the shape and atoms relaxed, in the same magnetic order, the pressure changes by +4.40 and −3.99 GPa, which is a bulk modulus of 210 GPa. Each 1% of volume changes a by 0.31% and c by 0.37%.", "The integral of the spin density's size, which is 1.08 μB per atom, changes by −1.41% when squeezed and by +1.40% when stretched, so d ln m/d ln V is 0.70. The net moment changes by −0.229 and +0.224 μB per formula unit.", "Its elastic constants didn't settle whether the structure is mechanically stable, and these results are for it with its symmetry kept."]}, "run_times": {"this_property": ["r²SCAN relaxation in a fixed cell, 7 runs (20 atoms, 392 k-points, spin-polarised): from 28 s (1 step) to 94 s (3 steps) on 16 vCPUs, summing to 5.3 min."]}}